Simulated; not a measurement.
{"formula": "C6H8NNaO5", "space_group": "Ima2", "property": "spin–orbit splittings at the band edges", "method": {"name": "r²SCAN with spin–orbit coupling", "program": "dft", "known_error": "In our tests on 11 semiconductors with no atom heavier than tellurium, r²SCAN's split-off energies were typically 5% under the measured ones (in Carrier and Wei, arXiv:cond-mat/0403409), while its gaps are usually too narrow, and its spin splittings have had only one test against measurement (Sakano et al., arXiv:1205.3005)."}, "notes": ["The bands, and so the gap, were made self-consistent with spin–orbit coupling, with no atom moved.", "Coordinates of k are in the reciprocal axes of the conventional cell.", "The remaining notes are on the crystal's structure and ground state.", "The gap in r²SCAN+rVV10 is typically 20 to 30% too narrow, by our tests."], "values": {"r²SCAN_gap_without_the_coupling_eV": 2.1, "r²SCAN_gap_with_the_coupling_eV": 2.1, "valence_top_at": "near k = (0, 0.06, 0.4)", "conduction_bottom_at": "near k = (0, 0.99, 0)", "valence_spin_splitting_meV": 0, "conduction_spin_splitting_meV": 0, "conduction_spin_splitting_coefficient_α_eV_Å": "under 0.05"}, "structure": {"cell": {"a": 6.689, "b": 19.485, "c": 6.42}, "sites": [["Na", "4b", 0.25, 0.2315, 0.0013], ["C", "4b", 0.25, 0.0059, 0.4549], ["C", "4b", 0.25, 0.0282, 0.6621], ["C", "4b", 0.25, 0.5188, 0.3272], ["C", "4b", 0.25, 0.5632, 0.9137], ["C", "4b", 0.25, 0.5879, 0.2858], ["C", "4b", 0.25, 0.6123, 0.0773], ["O", "4b", 0.25, 0.1179, 0.8919], ["O", "4b", 0.25, 0.1412, 0.5608], ["O", "4b", 0.25, 0.6777, 0.0378], ["O", "8c", 0.0035, 0.2362, 0.2553], ["N", "4b", 0.25, 0.0994, 0.7068], ["H", "4b", 0.25, 0.0438, 0.3315], ["H", "4b", 0.25, 0.4995, 0.4851], ["H", "4b", 0.25, 0.5821, 0.7548], ["H", "4b", 0.25, 0.6254, 0.4107], ["H", "8c", 0.0831, 0.708, 0.8434], ["H", "8c", 0.0866, 0.7303, 0.1911]], "relaxed_in": "r²SCAN+rVV10", "starting_structure": "a measured one from the Crystallography Open Database"}, "ground_state": {"method": "r²SCAN+rVV10", "program": "dft", "energy_above_hull_meV_per_atom": 293, "magnetic_order": "none"}, "notes_on_the_results": {"notes": ["Without the coupling, neither edge is a threefold level that lies clear of the other bands, so no split-off energy is given.", "Spins at the valence edge: the band's two branches lie within 1 meV of each other. The edge lies 0.174 Å⁻¹ from the zone-boundary point k = (0, 0.5, 0.5), where time reversal makes them meet, and 4.6 meV higher than the band there. That is more than the splitting, so the edge has been moved by something else, and no linear coefficient describes it.", "Spins at the conduction edge: the band's two branches lie within 1 meV of each other. Near the zone-boundary point k = (0, 1, 0) they have no splitting that is linear in k, or one with a coefficient under 0.05 eV Å."]}, "run_times": {"this_property": ["r²SCAN single point (42 atoms, 24 k-points): 16 s on 4 vCPUs (AMD EPYC).", "r²SCAN single point (42 atoms, 120 k-points): 16 s on 16 vCPUs (AMD EPYC).", "r²SCAN single point with band energies, 2 runs (42 atoms, 24 k-points): 11 s (bands at 12 k-points) and 15 s (bands at 44 k-points) on 16 vCPUs (AMD EPYC).", "r²SCAN+SOC single point with band energies (42 atoms, 24 k-points, with a search for the band edges over many further k-points): 1.8 min on 16 vCPUs (AMD EPYC).", "Together these used 41 vCPU-minutes."]}}